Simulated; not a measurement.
{"formula": "PrP5", "space_group": "P2_1/m", "property": "phonon spectrum", "method": {"name": "harmonic phonons by finite displacements in r²SCAN", "program": "Our DFT code for the forces and phonopy 4.13 for the interpolation, with our own scripts for the force constants and sums", "known_error": "In our tests of r²SCAN on insulators without moments, the highest optical frequency at Γ, without any longitudinal shift, was typically 1.3% from the measured one (91 crystals) and the entropy at 298 K 1.2% (62), with nine in ten within about 6 and 4%, but one soft polar mode was 30% too low."}, "notes": ["The force constants are from frozen waves at 8 distinct wavevectors, on a superlattice that is at least 10 Å across.", "The sums over the modes are given whether or not the crystal survives to each temperature, and leave out anharmonicity and thermal expansion.", "The sums also lack the part of the 4f electrons that are held in the core.", "An instability between the calculated wavevectors could be missed, as could a weak one to a uniform strain.", "The Debye temperature is that of a Debye spectrum with the same mean frequency, and can lie far from the usual one, which rests on the sound waves.", "The dispersion's lines are in the reciprocal axes of the conventional cell, and run from Γ up to the wave that doubles the primitive cell. A point with * is interpolated, which is least sure for the lowest branches, and can make a real mode imaginary. Without the LO–TO splitting, its longitudinal modes may be too low at ζ = 0, and any interpolated point is less sure.", "Wavevectors q are in the reciprocal axes of the conventional cell.", "Our tests of these vibrations against measurement had no crystal with a partly filled 4f shell in the core.", "The remaining notes are on the crystal's structure and ground state.", "Pr is calculated as trivalent, with its 4f electrons held in the core, so their moment and levels are left out. Its PAW file is pslibrary's, regenerated with an added f projector that was set by agreement with VASP."], "caution": "Some of these results are doubtful; see the notes after them.", "values": {"has_imaginary_modes": false, "highest_frequency_cm-1": 500, "optical_frequencies_at_gamma_cm-1": [78, 92, 101, 120, 126, 127, 136, 137, 148, 178, 198, 207, 216, 220, 229, 250, 253, 267, 273, 290, 304, 394, 412, 422, 432, 438, 445, 457, 462, 468, 469, 474, 500], "frequencies_at_zone_boundary_cm-1": {"q = (0, 1/2, 0)": [47, 47, 57, 57, 92, 92, 121, 121, 127, 127, 163, 163, 174, 174, 216, 216, 235, 235, 243, 243, 268, 268, 298, 298, 407, 407, 426, 426, 442, 442, 459, 459, 468, 468, 485, 485], "q = (1/2, 0, 0)": [53, 57, 85, 86, 94, 94, 109, 113, 114, 133, 141, 159, 168, 194, 199, 207, 214, 224, 251, 260, 268, 279, 285, 313, 389, 412, 425, 426, 441, 448, 456, 463, 468, 476, 478, 498], "q = (1/2, 0, 1/2)": [63, 67, 78, 81, 87, 87, 107, 117, 136, 149, 150, 157, 179, 189, 193, 220, 224, 238, 251, 253, 262, 282, 282, 292, 395, 410, 420, 441, 443, 443, 457, 465, 468, 471, 478, 484], "q = (0, 0, 1/2)": [63, 79, 82, 89, 102, 111, 119, 124, 124, 125, 150, 160, 178, 178, 191, 214, 233, 238, 244, 245, 281, 282, 285, 295, 395, 410, 417, 438, 444, 446, 459, 465, 466, 471, 477, 489], "q = (1/2, 1/2, 0)": [63, 63, 87, 87, 95, 95, 104, 104, 141, 141, 160, 160, 168, 168, 197, 197, 228, 228, 248, 248, 266, 266, 304, 304, 402, 402, 426, 426, 444, 444, 460, 460, 473, 473, 485, 485], "q = (1/2, 1/2, 1/2)": [66, 66, 78, 78, 97, 97, 111, 111, 151, 151, 158, 158, 180, 180, 200, 200, 231, 231, 251, 251, 270, 270, 288, 288, 404, 404, 430, 430, 443, 443, 462, 462, 471, 471, 476, 476], "q = (0, 1/2, 1/2)": [71, 71, 91, 91, 110, 110, 120, 120, 130, 130, 153, 153, 183, 183, 200, 200, 233, 233, 247, 247, 271, 271, 294, 294, 404, 404, 428, 428, 445, 445, 463, 463, 469, 469, 479, 479]}, "dispersion_cm-1": {"(ζ, 0, 0)": {"ζ = 0": [0, 0, 0, 78, 93, 101, 120, 126, 127, 136, 137, 148, 178, 198, 207, 217, 220, 229, 250, 253, 267, 273, 290, 304, 394, 412, 422, 432, 438, 445, 457, 462, 468, 469, 474, 500], "ζ = 1/4*": [45, 48, 73, 80, 81, 93, 109, 119, 127, 136, 140, 155, 167, 197, 203, 216, 219, 221, 252, 257, 266, 277, 288, 309, 392, 412, 423, 430, 440, 446, 456, 462, 468, 473, 475, 499], "ζ = 1/2": [53, 57, 85, 86, 94, 94, 109, 113, 114, 133, 141, 159, 168, 194, 199, 207, 214, 224, 251, 260, 268, 279, 285, 313, 389, 412, 425, 426, 441, 448, 456, 463, 468, 476, 478, 498]}, "(0, ζ, 0)": {"ζ = 0": [0, 0, 0, 78, 93, 101, 120, 126, 127, 136, 137, 148, 178, 198, 207, 217, 220, 229, 250, 253, 267, 273, 290, 304, 394, 412, 422, 432, 438, 445, 457, 462, 468, 469, 474, 500], "ζ = 1/4*": [24, 30, 54, 69, 79, 114, 115, 119, 127, 133, 142, 160, 176, 189, 213, 215, 225, 235, 247, 250, 267, 270, 293, 302, 398, 411, 423, 430, 440, 445, 458, 461, 468, 469, 477, 495], "ζ = 1/2": [47, 47, 57, 57, 92, 92, 121, 121, 127, 127, 163, 163, 174, 174, 216, 216, 235, 235, 243, 243, 268, 268, 298, 298, 407, 407, 426, 426, 442, 442, 459, 459, 468, 468, 485, 485]}, "(0, 0, ζ)": {"ζ = 0": [0, 0, 0, 78, 93, 101, 120, 126, 127, 136, 137, 148, 178, 198, 207, 217, 220, 229, 250, 253, 267, 273, 290, 304, 394, 412, 422, 432, 438, 445, 457, 462, 468, 469, 474, 500], "ζ = 1/4*": [46, 46, 70, 85, 100, 104, 115, 122, 125, 131, 143, 150, 177, 195, 199, 217, 227, 233, 247, 253, 268, 280, 285, 299, 394, 411, 419, 436, 441, 446, 458, 463, 467, 472, 474, 495], "ζ = 1/2": [63, 79, 82, 89, 102, 111, 119, 124, 124, 125, 150, 160, 178, 178, 191, 214, 233, 238, 244, 245, 281, 282, 285, 295, 395, 410, 417, 438, 444, 446, 459, 465, 466, 471, 477, 489]}}, "density_of_states": {"bin_width_cm-1": 25, "percent_of_modes": [0, 1, 6, 8, 8, 7, 6, 5, 5, 8, 7, 5, 1, 0, 0, 2, 6, 9, 11, 5]}, "mean_frequency_cm-1": 264, "mean_frequency_by_element_cm-1": {"Pr": 110, "P": 295}, "debye_temperature_of_the_mean_frequency_K": 507, "widest_gap_cm-1": 76, "branch_groups": [{"branches": 24, "range_cm-1": [0, 313], "kinetic_energy_percent": {"P": 75, "Pr": 25}}, {"branches": 6, "range_cm-1": [389, 448], "kinetic_energy_percent": {"P": 100}}, {"branches": 6, "range_cm-1": [456, 500], "kinetic_energy_percent": {"P": 100}}], "zero_point_energy_meV_per_atom": 49.1, "vibrational_free_energy_meV_per_atom": {"50 K": 49, "100 K": 46, "200 K": 33, "298 K": 11, "600 K": -96, "1000 K": -296}, "vibrational_entropy_J_per_K_mol_atoms": {"50 K": 2.3, "100 K": 7.5, "200 K": 17.6, "298 K": 25.5, "600 K": 41.5, "1000 K": 53.9}, "isochoric_heat_capacity_J_per_K_mol_atoms": {"50 K": 4.7, "100 K": 10.8, "200 K": 18.2, "298 K": 21.3, "600 K": 23.9, "1000 K": 24.6}, "isochoric_specific_heat_at_298_K_J_per_g_K": 0.431, "mean_on_site_force_constant_N_per_m": {"Pr": 124, "P": 193}, "rms_displacement_along_one_axis_at_298_K_Å": {"Pr": 0.086, "P": 0.092}, "rms_displacement_along_one_axis_at_0_K_Å": {"Pr": 0.036, "P": 0.051}, "rms_displacement_by_axis_at_298_K_Å": {"Pr": {"a": 0.096, "b": 0.08, "c": 0.078}, "P": {"a": 0.096, "b": 0.087, "c": 0.089}}}, "structure": {"cell": {"a": 5.089, "b": 9.616, "c": 5.498, "beta": 102.16}, "sites": [["Pr", "2e", 0.0092, 0.25, 0.3495], ["P", "2e", 0.2954, 0.25, 0.9026], ["P", "4f", 0.2964, 0.5305, 0.4009], ["P", "4f", 0.3862, 0.5897, 0.0489]], "relaxed_in": "r²SCAN", "starting_structure": "a calculated one from the Materials Project"}, "ground_state": {"method": "r²SCAN", "program": "our DFT code", "energy_above_hull_meV_per_atom": 0, "magnetic_order_without_4f_moments": "none"}, "notes_on_the_results": {"notes": ["With so small a gap the electrons are smeared by 0.15 eV, as a metal's are, which can put some of them across it.", "The band gap in r²SCAN is too small for Born charges, so the LO–TO splitting is left out near Γ, and the top of each band of modes may be too low. So may the highest frequency, and any gap between the bands may be too wide or not be real.", "The zone's boundary is listed only where a wave doubles the cell. The softest mode there has 53% of its kinetic energy on Pr and 47% on P.", "The remaining notes are on the crystal's structure and ground state.", "In r²SCAN, a gap as narrow as this crystal's is often half the real one, or less."]}, "run_times": {"this_property": ["Our DFT code, r²SCAN single point, 87 runs: from 11 s (12 atoms, 320 k-points) to 52 s (24 atoms, 160 k-points) on 16 vCPUs (AMD EPYC), summing to 52 min.", "phonopy, phonon spectrum and thermal properties from given force constants (12 atoms): 1 s on 4 vCPUs (Intel Xeon).", "phonopy, phonon density of states from given force constants (12 atoms): 1 s on 4 vCPUs (Intel Xeon).", "phonopy, phonon dispersion from given force constants (12 atoms): 1 s on 4 vCPUs (Intel Xeon).", "Together these used 14 vCPU-hours."]}}